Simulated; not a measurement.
{"formula": "PrRhSn", "space_group": "P-62m", "property": "Bader charges", "method": {"name": "r²SCAN, with Bader's analysis of the density", "program": "our DFT code", "known_error": "In our tests on ten compounds of lanthanides with 4f in the core, our DFT code's charge on the lanthanide was 0.03 to 0.08 e higher than VASP's, and no other element's differed by more."}, "notes": ["Sites are numbered by element in the order of the structure's list, and are given only where an element's atoms differ by 0.05 e or more.", "A Bader charge is not an oxidation state: in a salt it's usually smaller, and in an alloy it also counts how the atoms share the space.", "Our own script averages the atoms' charges, and gives any maximum of the density on a bond between two like atoms of a non-metal or metalloid to those atoms.", "Electrons between the atoms, as in an electride, count as an atom's unless the density has a maximum there.", "The values leave out spin–orbit coupling.", "The remaining notes are on the crystal's structure and ground state.", "Pr is calculated as trivalent, with its 4f electrons held in the core, so their moment and levels are left out. Its PAW file is pslibrary's, regenerated with an added f projector that was set by agreement with VASP.", "The ground state's values with spin–orbit coupling are our DFT code's without it, plus the changes that VASP finds in r²SCAN, since our DFT code can't add it with our PAW files that hold 4f electrons in the core."], "caution": "The crystal's structure or ground state is in some doubt; see the notes after the results.", "values": {"mean_charges_e": {"Pr": 1.46, "Rh": -1.26, "Sn": -0.19}, "charges_of_unlike_sites_e": {"Rh1": -1.12, "Rh2": -1.34}, "mean_basin_volumes_Å3": {"Pr": 20.4, "Rh": 23.6, "Sn": 23.7}}, "structure": {"cell": {"a": 7.477, "c": 4.196}, "sites": [["Pr", "3f", 0.4146, 0, 0], ["Rh", "1a", 0, 0, 0], ["Rh", "2d", "1/3", "2/3", 0.5], ["Sn", "3g", 0.7527, 0, 0.5]], "relaxed_in": "r²SCAN", "starting_structure": "a calculated one from the Materials Project"}, "ground_state": {"method": "r²SCAN", "program": "our DFT code", "energy_above_hull_meV_per_atom": 0, "magnetic_order_without_4f_moments": "none"}, "notes_on_the_results": {"notes": ["The remaining notes are on the crystal's structure and ground state.", "Learned potentials relaxed some other structures of this formula and put them higher, and DFT didn't calculate them, so one may still be lower."]}, "run_times": {"this_property": ["Our DFT code, r²SCAN single point with Bader charges (9 atoms, 588 k-points): 59 s on 4 vCPUs (AMD EPYC)."]}}